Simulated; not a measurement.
{"formula": "Pu2SnCl8", "space_group": "C2/m", "property": "effective masses", "method": {"name": "r²SCAN+rVV10 without spin–orbit coupling or phonons, as the bare bands' conductivity masses, averaged over each edge's carriers at 300 K", "program": "The DFT code and BoltzTraP2 26.3.1"}, "notes": ["A carrier's mass is the harmonic mean over directions.", "The distance to the next band is the least at one k-point, among the states within 0.1 eV of the edge.", "The masses are averaged over magnetic domains.", "The moments are held in their order, which a real crystal may have lost at 300 K. Another order, even of nearly the same energy, can halve or double a heavy mass.", "Values are capped at 50 mₑ. A heavier mass is only rough, and the interpolation's noise can make it far too light.", "In reality an actinide's 5f bands are much changed by spin–orbit coupling and by correlation, which are left out, so the figures for any edge that is made of them are only a rough guide.", "The remaining notes are on the crystal's structure and ground state.", "A partly filled 5f shell has several states in r²SCAN, and a calculation can end in one that is up to 0.1 eV per atom above the lowest, with another gap and another ranking of the magnetic orders.", "r²SCAN puts the filled 5f levels of plutonium too high and the empty ones too low, so the real gap may be much wider than r²SCAN's, as it was by 1.5 to 2 eV in our tests of three dioxides.", "r²SCAN+rVV10 can choose the wrong magnetic order, or give one to a crystal that really has none."], "caution": "Some of these results are doubtful; see the notes after them.", "structure": {"cell": {"a": 20.141, "b": 4.042, "c": 7.148, "beta": 88.33}, "sites": [["Pu", "4i", 0.3391, 0, 0.6652], ["Sn", "2a", 0, 0, 0], ["Cl", "4i", 0.1101, 0, 0.5557], ["Cl", "4i", 0.1421, 0, 0.0523], ["Cl", "4i", 0.2643, 0, 0.3157], ["Cl", "4i", 0.4786, 0, 0.737]], "relaxed_in": "r²SCAN+rVV10", "starting_structure": "a calculated one from the Alexandria database"}, "values": {"electron_mass_mₑ": "over 50", "electron_masses_by_direction_mₑ": {"at 17° from [101]": "over 50", "along b": "over 50", "at 34° from [10−1]": "over 50"}, "electron_mass_within_layers_mₑ": "over 50", "electron_density_of_states_mass_mₑ": 29, "effective_density_of_conduction_states_at_300_K_per_cm3": 4e+21, "distance_to_the_next_conduction_band_of_its_spin_eV": 0.0, "hole_mass_mₑ": "over 50", "hole_masses_by_direction_mₑ": {"at 12° from [101]": "over 50", "along b": "over 50", "at 31° from the normal to the ab plane": "over 50"}, "hole_mass_within_layers_mₑ": "over 50", "hole_density_of_states_mass_mₑ": 25, "effective_density_of_valence_states_at_300_K_per_cm3": 3.2e+21, "distance_to_the_next_valence_band_of_its_spin_eV": 0.0}, "ground_state": {"method": "r²SCAN+rVV10", "program": "dft", "energy_above_hull_meV_per_atom": 62, "magnetic_order": "antiferromagnetic"}, "notes_on_the_results": {"notes": ["Electrons: 63 mₑ at 17° from [101], 140 along b and 230 at 34° from [10−1], with a harmonic mean of 110. Within the layers the mass runs from 63 mₑ at 15° from [101] to 140 along b, with a harmonic mean of 87. Their density-of-states mass, with all bands and valleys, is 29.5 mₑ. At the edge's own wavevector, the next band of its spin lies 0.04 eV higher. Among the states within 0.1 eV of the edge, that vertical distance falls to zero.", "Holes: 110 mₑ at 12° from [101], 150 along b and 550 at 31° from the normal to the ab plane, with a harmonic mean of 170. Within the layers the mass runs from 110 mₑ at 15° from [101] to 150 along b, with a harmonic mean of 130. Their density-of-states mass, with all bands and valleys, is 25.5 mₑ. At the edge's own wavevector, the next band of its spin lies 0.02 eV lower. Among the states within 0.1 eV of the edge, that vertical distance falls to zero.", "The gap of these bands, 0.84 eV, is well under HSE06's, 3.22, so their edges may be other states than the real ones, or have other shapes.", "The magnetic cell is twice as large as the crystal's primitive cell. That folds the bands, so the next band can be the same one, brought from another wavevector.", "The interpolation failed our checks on a uniform k-mesh of 100 points, so these masses are from one of 245, with any finer points near the band edges.", "The remaining notes are on the crystal's structure and ground state.", "The ground state's moments on plutonium are the spins alone, without the orbital moments that spin–orbit coupling brings. The real moments on plutonium, and their order, may be quite different, or they may vanish."], "on_the_method": {"known_error": "We have no test on magnets or on bands as narrow as its electrons' and holes', whose masses depend strongly on the functional, and whose real carriers often hop as small polarons."}}, "run_times": {"this_property": ["r²SCAN+rVV10 single point with band energies, 10 runs (22 atoms, 72 k-points, spin-polarised): from 76 s (bands at 2 k-points) to 9.2 min (bands at 320 k-points) on 16 vCPUs, summing to 50 min.", "BoltzTraP2, band interpolation and Boltzmann transport, 2 runs (22 atoms, 16 bands): 4 s (51 irreducible k-points) and 5 s (252 irreducible k-points) on 4 vCPUs (Intel Xeon).", "Together these used 13 vCPU-hours."]}}